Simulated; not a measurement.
{"formula": "C10H12I4N2Pb", "space_group": "P2_1/c", "property": "band gap", "method": {"name": "HSE06, without phonons or spin–orbit coupling, but for the values that name the coupling", "program": "dft", "known_error": "In our tests on ten halides of Tl or Pb, HSE06 without spin–orbit coupling missed the measured gap by 0.3 eV on average, either way."}, "notes": ["The change that spin–orbit coupling makes to the gap is from HSE06 made self-consistent with it.", "HSE06's band edges weren't searched for again with the coupling, so its gap with that may really be narrower.", "If this is a halide perovskite, its gap with the coupling is far too narrow: in our tests by 0.5 eV with germanium, and in static cubic cells by 1.1 to 2.1 with tin and 1.5 with lead.", "Coordinates of k are in the reciprocal axes of the conventional cell."], "caution": "The crystal's structure or ground state is in some doubt; see the notes after the results.", "values": {"band_gap_eV": 2.65, "gap_type": "direct", "valence_top_at": "zone-boundary point k = (0.5, 0, 0)", "conduction_bottom_at": "zone-boundary point k = (0.5, 0, 0)", "least_direct_gap_eV": 2.65, "band_gap_with_spin_orbit_eV": 1.78, "least_direct_gap_with_spin_orbit_eV": 1.78}, "structure": {"cell": {"a": 10.997, "b": 8.97, "c": 8.735, "beta": 90.28}, "sites": [["N", "4e", 0.2404, 0.0985, 0.4063], ["H", "4e", 0.1546, 0.065, 0.4363], ["H", "4e", 0.1999, 0.6093, 0.1159], ["H", "4e", 0.2474, 0.2127, 0.4307], ["H", "4e", 0.2486, 0.0846, 0.2879], ["H", "4e", 0.3545, 0.754, 0.2591], ["H", "4e", 0.429, 0.2161, 0.2877], ["Pb", "2a", 0, 0, 0], ["C", "4e", 0.2958, 0.5905, 0.0947], ["C", "4e", 0.3322, 0.0133, 0.4898], ["C", "4e", 0.3838, 0.6729, 0.1754], ["C", "4e", 0.456, 0.0429, 0.4585], ["C", "4e", 0.4949, 0.1505, 0.351], ["I", "4e", 0.0084, 0.6857, 0.8167], ["I", "4e", 0.2884, 0.0332, 0.0145]], "relaxed_in": "r²SCAN+rVV10", "starting_structure": "a measured one from the Crystallography Open Database"}, "ground_state": {"method": "r²SCAN+rVV10", "program": "dft", "energy_above_hull_meV_per_atom": 130, "band_gap_eV": 2.34, "band_gap_with_spin_orbit_eV": 1.51, "magnetic_order": "none"}, "notes_on_the_results": {"notes": ["The remaining notes are on the crystal's structure and ground state.", "The ground state's band edges weren't searched for again with spin–orbit coupling, so its gap with that may be too wide."]}, "run_times": {"this_property": ["HSE06 single point with band energies, 2 runs (58 atoms): 20 s (4 k-points, bands at 1 k-point) and 44 s (12 k-points, bands at 6 k-points) on 32 vCPUs (AMD EPYC).", "HSE06+SOC single point with band energies (58 atoms, 4 k-points, bands at 1 k-point): 82 s on 32 vCPUs (AMD EPYC).", "Together these used 78 vCPU-minutes."]}}